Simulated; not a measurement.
{"formula": "Pb3TiO5", "space_group": "P2_1", "property": "Seebeck coefficient against doping and temperature", "of": {"carriers": "electrons"}, "method": {"name": "Boltzmann equation at a constant relaxation time, on HSE06's bands with spin–orbit coupling, as our own script fitted them to its levels and r²SCAN's", "program": "The DFT code and BoltzTraP2 26.3.1", "known_error": "In our only tests with gaps over 1 eV in r²SCAN, on three oxides and TiCoSb, whose gaps reach 2.2 eV, it fell short of all 14 measured coefficients, typically by a third. Our checks add no k-points between the lines that a note describes, so a value can occasionally be off by several times what they show, above all where many bands cross near an edge, as in a supercell."}, "notes": ["Each mass is that of one parabolic band with as many electrons and the same conductivity or Seebeck coefficient.", "The values without an axis are for grains of all orientations side by side. In so low a symmetry the axes are the conductivity's principal ones, which are found anew at each doping and temperature.", "While one sign of carrier conducts, the coefficient depends on how the relaxation time changes with energy, and not on its length. The second set of values has scattering in proportion to the density of states, which in doped crystals missed measurements by more, nearly always falling short, and sometimes had the wrong sign.", "The highest power factor is sought among the dopings of 10¹⁷ to 10²¹ per cm³ that give the coefficient the carriers' own sign, and leave the Fermi level within 0.5 eV of the gap.", "Doping only moves the Fermi level in the static crystal's bands, which is crude at 10²¹ per cm³. Phonon drag and polarons are left out, and whether the crystal can be so doped or so heated isn't calculated.", "The remaining notes are on the crystal's structure and ground state.", "In a wide-gap oxide of Ti, V, Nb, Ta, Mo or W, the gap in r²SCAN is typically 0 to 15% below the measured edge of absorption, by our tests.", "With spin–orbit coupling a gap in r²SCAN is usually too narrow, so it needn't be nearer the real one than the gap without."], "structure": {"cell": {"a": 5.459, "b": 10.56, "c": 5.65, "beta": 93.63}, "sites": [["Pb", "2a", 0.0222, 0, 0.0096], ["Pb", "2a", 0.0091, 0.2711, 0.5024], ["Pb", "2a", 0.4727, 0.5167, 0.5488], ["Ti", "2a", 0.4714, 0.2793, 0.0465], ["O", "2a", 0.1436, 0.9558, 0.3947], ["O", "2a", 0.2014, 0.8154, 0.9011], ["O", "2a", 0.3266, 0.3598, 0.7862], ["O", "2a", 0.3191, 0.3471, 0.2959], ["O", "2a", 0.4117, 0.1117, 0.0399]], "relaxed_in": "r²SCAN", "starting_structure": "a calculated one from the Open Quantum Materials Database"}, "values": {"net_doping_per_cm3": [1e+18, 1e+19, 1e+20, 1e+21], "seebeck_coefficient_microvolt_per_K": {"300 K": [-604, -407, -219, -60], "600 K": [-685, -487, -290, -104], "900 K": [-724, -525, -327, -134]}, "seebeck_coefficient_with_scattering_by_density_of_states_microvolt_per_K": {"300 K": [-524, -330, -163, -41], "600 K": [-637, -440, -248, -72], "900 K": [-683, -484, -288, -97]}, "seebeck_coefficient_by_axis_microvolt_per_K": {"best conducting": {"300 K": [-617, -420, -227, -55], "600 K": [-684, -486, -288, -95], "900 K": [-716, -517, -319, -120]}, "second": {"300 K": [-590, -393, -208, -63], "600 K": [-682, -484, -289, -110], "900 K": [-727, -529, -331, -142]}, "third": {"300 K": [-596, -399, -216, -69], "600 K": [-694, -495, -300, -118], "900 K": [-738, -540, -342, -152]}}, "conductivity_over_relaxation_time_1e18_per_ohm_m_s": {"300 K": [0.023, 0.23, 2.2, 20], "600 K": [0.02, 0.2, 2.0, 18], "900 K": [0.018, 0.18, 1.8, 16]}, "conductivity_over_relaxation_time_by_axis_1e18_per_ohm_m_s": {"best conducting": {"300 K": [0.033, 0.33, 3.3, 30], "600 K": [0.031, 0.31, 3.1, 27], "900 K": [0.027, 0.26, 2.6, 22]}, "second": {"300 K": [0.023, 0.23, 2.2, 18], "600 K": [0.019, 0.19, 1.9, 17], "900 K": [0.017, 0.17, 1.7, 15]}, "third": {"300 K": [0.012, 0.12, 1.1, 11], "600 K": [0.011, 0.11, 1.1, 10], "900 K": [0.01, 0.1, 1.0, 9.6]}}, "fermi_level_above_the_conduction_band_bottom_eV": {"300 K": [-0.11, -0.05, 0.02, 0.15], "600 K": [-0.28, -0.16, -0.04, 0.14], "900 K": [-0.48, -0.3, -0.11, 0.11]}, "conductivity_mass_in_electron_masses": {"300 K": [1.2, 1.2, 1.3, 1.4], "600 K": [1.4, 1.4, 1.4, 1.6], "900 K": [1.6, 1.6, 1.6, 1.8]}, "seebeck_mass_in_electron_masses": {"300 K": [2.4, 2.4, 2.4, 2.0], "600 K": [2.2, 2.2, 2.2, 1.9], "900 K": [2.0, 2.0, 2.0, 1.7]}, "highest_power_factor_over_relaxation_time_1e10_W_per_m_K2_s": {"300 K": 12, "600 K": 24, "900 K": 31}, "doping_at_that_power_factor_per_cm3": {"300 K": 3e+20, "600 K": 4e+20, "900 K": 6e+20}, "seebeck_coefficient_at_that_power_factor_microvolt_per_K": {"300 K": -150, "600 K": -170, "900 K": -181}, "gap_of_these_bands_eV": 3.39}, "ground_state": {"method": "r²SCAN", "program": "dft", "energy_above_hull_meV_per_atom": 32, "magnetic_order": "none"}, "notes_on_the_results": {"notes": ["The bands are r²SCAN's, corrected by a fit to HSE06's own levels at 37 k-points. Near the edges the fit misses a point that is left out of it by about 3 meV, on average.", "The bands have a gap of 3.39 eV, against a gap of 2.86 eV in r²SCAN with spin–orbit coupling.", "Within 0.3 eV of their bottom, the conduction bands have minima at a point near k = (0.25, 0, 0.32) (2 valleys), at a point near k = (0.28, 0.39, 0.31) (2 valleys, in one spin–orbit branch, 0.28 eV higher) and at a point near k = (0.29, 0.5, 0.32) (2 valleys, in one spin–orbit branch, 0.30 eV higher). Here k is in the reciprocal axes of the conventional cell. Valleys with a barrier of under 15 meV between them count as one. Where the coupling parts the spins, a valley that is named for a point may lie beside it. Where two bands cross, the interpolation can make the crossing look like a valley.", "The sums count the calculated bands' states within 1.2 eV of the band edges, with BoltzTraP2's limit on the Fermi function's argument (fd._FD_XMAX) set to 60. For the second set, our script finds the mean squared velocity at each energy in bins of 0.005 meV, on up to eight randomly shifted k-meshes.", "BoltzTraP2 interpolated the bands from 1,206 k-points that symmetry leaves distinct, and misses further points near the edges by about 1 meV. The crystal's lattice planes lie up to 10.6 Å apart, so each k-point near a band edge was put on a line of 16 across the zone, at right angles to those planes. As a check, the sums were repeated with lines of half as many, and with a Fourier series that is smoother from one line to the next, each time with other random shifts. That changes the given tables of Seebeck coefficients and conductivities by 2% or less, with a coefficient's size taken as at least 86 μV/K and at most 500."]}, "run_times": {"this_property": ["r²SCAN+SOC single point with band energies, 7 runs (18 atoms, 36 k-points): from 21 s (bands at 14 k-points) to 71 s (bands at 67 k-points) on 16 vCPUs (AMD EPYC), summing to 5.3 min.", "Gaussian-process model of a hybrid's correction to the bands, 3 runs: 2 to 3 s each on 4 vCPUs (Intel Xeon), summing to 7 s.", "HSE06+SOC single point with band energies, 3 runs (18 atoms, 12 k-points, light settings): from 92 s (bands at 9 k-points) to 1.7 min (bands at 12 k-points) on 32 vCPUs (AMD EPYC), summing to 4.8 min.", "r²SCAN+SOC single point with band energies, 12 runs (18 atoms, 36 k-points): from 83 s to 4.6 min (both of those: bands at 81 k-points) on 16 vCPUs (Intel Xeon), summing to 35 min.", "BoltzTraP2, band interpolation and Boltzmann transport, 3 runs (18 atoms, 20 bands): from 26 s (662 irreducible k-points) to 38 s (1,206 irreducible k-points) on 4 vCPUs (AMD EPYC), summing to 90 s.", "BoltzTraP2, band interpolation and search for valleys (18 atoms, 20 bands, 247 irreducible k-points): 4 s on 4 vCPUs (AMD EPYC).", "Together these used 13 vCPU-hours."]}}